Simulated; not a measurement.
{"formula": "Na3Mg2NpS6", "space_group": "C2/m", "property": "electric field gradients and quadrupole couplings", "method": {"name": "r²SCAN", "program": "dft", "known_error": "In our tests on 74 crystals, none a known magnet or with a U, 83 quadrupole couplings lay typically 10% from the measured ones, but small ones can be far off, and in four salts with nearly degenerate d orbitals Fe's Mössbauer splittings were mostly 1.6 to 3 times too large."}, "notes": ["The gradients are for atoms at rest. Vzz is the tensor's principal value of largest size. A coupling is the size of eQVzz/h, for the isotope's tabulated quadrupole moment Q (Stone, IAEA, INDC(NDS)-0833, 2021). A site's number counts its element's sites in the structure's order.", "Spin–orbit coupling is left out, which can move the gradients at and beside Np. In our tests it moved some heavy elements' by next to nothing, and Bi's in Bi₂Se₃ by over half.", "The gradients are those of the magnetic state, whose order, uneven filling of the orbitals or slight distortion can give a site a gradient or an asymmetry that the structure's symmetry forbids. Where it makes a site's atoms differ, the largest is given. An NQR line leaves out the hyperfine field of that order, which would split it.", "The remaining notes are on the crystal's structure and ground state.", "A partly filled 5f shell has several states in r²SCAN, and a calculation can end in one that is up to 0.1 eV per atom above the lowest, with another gap and another ranking of the magnetic orders.", "The ground state's moments on neptunium are the spins alone, without the orbital moments that spin–orbit coupling brings. The real moments on neptunium, and their order, may be quite different, or they may vanish.", "r²SCAN puts the filled 5f levels of neptunium too high and the empty ones too low, so the real gap may be much wider than r²SCAN's.", "With spin–orbit coupling a gap in r²SCAN is usually too narrow, so it needn't be nearer the real one than the gap without.", "r²SCAN can choose the wrong magnetic order, or give one to a crystal that really has none."], "structure": {"cell": {"a": 6.574, "b": 11.393, "c": 6.968, "beta": 108.3}, "sites": [["Na", "2a", 0, 0, 0], ["Na", "4g", 0, 0.3321, 0], ["Mg", "4h", 0, 0.1667, 0.5], ["Np", "2d", 0, 0.5, 0.5], ["S", "4i", 0.2422, 0, 0.7201], ["S", "8j", 0.2393, 0.3342, 0.7208]], "relaxed_in": "r²SCAN", "starting_structure": "a calculated one from the Alexandria database"}, "values": {"sites": {"Na1": {"Vzz_1e21_V_per_m2": -0.38, "asymmetry": 0.47, "Vzz_axis": "at 44° to its shortest bond (to S)", "isotope": "23Na", "quadrupole_coupling_size_MHz": 0.95, "highest_NQR_line_MHz": 0.492}, "Na2": {"Vzz_1e21_V_per_m2": -0.35, "asymmetry": 0.16, "Vzz_axis": "at 40° to its shortest bond (to S)", "isotope": "23Na", "quadrupole_coupling_size_MHz": 0.876, "highest_NQR_line_MHz": 0.44}, "Mg": {"Vzz_1e21_V_per_m2": 0.106, "asymmetry": 0.06, "isotope": "25Mg", "quadrupole_coupling_size_MHz": 0.51, "highest_NQR_line_MHz": 0.153}, "Np": {"Vzz_1e21_V_per_m2": null}, "S1": {"Vzz_1e21_V_per_m2": 0.75, "asymmetry": 0.74, "isotope": "33S", "quadrupole_coupling_size_MHz": 1.25, "highest_NQR_line_MHz": 0.682}, "S2": {"Vzz_1e21_V_per_m2": 0.75, "asymmetry": 0.46, "isotope": "33S", "quadrupole_coupling_size_MHz": 1.25, "highest_NQR_line_MHz": 0.648}}}, "ground_state": {"method": "r²SCAN", "program": "dft", "energy_above_hull_meV_per_atom": 19, "magnetic_order": "antiferromagnetic"}, "notes_on_the_results": {"notes": ["In 10²¹ V/m², Vzz comes out as +12.9 (asymmetry 0.03) at Np. That isn't given as a value, since the f shell may be partly filled, and this calculation can't be relied on for which of its orbitals are filled."]}, "run_times": {"this_property": ["r²SCAN single point with electric field gradients (24 atoms, 96 k-points, spin-polarised): 28 s on 16 vCPUs (Intel Xeon)."]}}